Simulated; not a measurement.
{"title": "The resistivity that dilute O adds to Al2Y", "method": "Plane-wave PAW DFT in our DFT code, at 570 eV with a Fermi–Dirac smearing of 0.1 eV. In a small cell of 96 sites, r²SCAN relaxed each defect from one or more shaken starts with no symmetry, and the lowest end was searched for lower electronic and magnetic states in each functional but LAK, which is run without spin, and only where r²SCAN finds no moment. A moment that gains under 0.01 eV is dropped. That form, and up to two within 0.2 eV of it, were then relaxed with their symmetry held in a large cell of 192 sites at the crystal's own lattice, which chose between them. The resistivity is that of a lone defect in the infinite metal, to all orders in the large cell's self-consistent potential (on 3×3×3 k-points), and is averaged over its equivalent sites and orientations. One at.% is one defect for each 100 of the crystal's atoms. PBEsol, RPBE and LAK take the same structure, scaled to their own volume of the crystal. It's the cold, dilute limit, with no phonons, clusters or Kondo effect, and with no spin–orbit coupling unless that is named.", "our tests": "In our r²SCAN tests on about ten symmetric defects in six good metals, a denser mesh or a smearing of 0.04 eV changed the resistivity by at most 2%, and a cell of half the size by at most 4% (or 5% for one very weak scatterer). On 28 impurities' places, about twice as many fresh starts of the same kinds found nothing lower by more than about 0.01 eV, but other kinds of start often did. The functionals' spread is no bound on the error. Every guest between the sites also had a separate search, which began with it in a host atom's place. That found a lower form for about one in twelve, all in compounds, and their records give that form or tell of it. About half of all the guests between the sites also had a wider search in VASP, which led to a form lower than ours for about 4% of them, so some of the rest probably have one too. Where H, B, C, N, O, F, P, S, Cl or Ar stands for a host atom, it was also searched from farther off that site. That found a lower form or pair at about one site in five, as their records say. Other guests had that search only in a few roomy hosts. About 600 of the searched sites also had a wider search in VASP, which led to a still lower form or pair at about 4% of them, so some of the rest probably have one too.", "lab check": "This method passed its lab check on elemental metals. The main method differed from the measured residual resistivities of 67 solutes and vacancies, in 12 elemental metals, by 30% on average, where our limit for passing is 35%. The 6 vacancies were off by a factor of 1.6 on average (5 too high), and the 12 solutes in cobalt by a factor of 1.6 on average (11 too low). The worst was a magnetic solute, too low by a factor of 4.9 in r²SCAN, but within a quarter in three other functionals. The main method differed from 6 less certain values, among them Ru's only two, by a factor of 2.3 on average. We found no measurement for Rh, Ir or a compound.", "host": {"formula": "Al2Y", "structure": "C15", "space group": "Fd-3m (227)", "a, b and c in r²SCAN, Å": [7.855, 7.855, 7.855]}, "defects": [{"defect": "O between the sites", "the added resistivity in the dilute limit, in µΩ·cm per at.%, as a mean over directions": {"r²SCAN": 32.5, "PBEsol": 32.0, "RPBE": 31.4, "LAK": 33.4}, "the methods' range, as % of their mean": 6, "that resistivity from the small cell, in r²SCAN": {"relaxed": 32.4}, "the relaxed defect, in r²SCAN": {"nearest atoms' distances from it, Å (and those of their sites in the perfect crystal)": ["2 Al at 1.84 (1.67)", "1 Y at 2.20 (2.02)"], "largest move of a host atom, Å": 0.18, "swelling of the crystal at a fixed number of sites, Å³, from the stress": 7.5, "Bader charge, e": -1.75, "host atoms' median Bader charges, e": {"Y": 1.39, "Al": -0.69}}, "search": {"starts": 7, "of which ended in this form": 7}}, {"defect": "O bound to a vacancy on the Y site", "the added resistivity in the dilute limit, in µΩ·cm per at.%, as a mean over directions": {"r²SCAN": 54.3, "PBEsol": 54.3, "RPBE": 52.6, "LAK": 55.7}, "the methods' range, as % of their mean": 6, "that resistivity from the small cell, in r²SCAN": {"relaxed": 54.0, "with the host's atoms left on their sites": 45.6}, "the relaxed defect, in r²SCAN": {"nearest atoms' distances from it, Å (and those of their sites in the perfect crystal)": ["2 Al at 1.85 (1.69)"], "largest move of a host atom, Å": 0.49, "distance from the site's middle, Å": 1.97, "swelling of the crystal at a fixed number of sites, Å³, from the stress": 0.5, "Bader charge, e": -1.72, "host atoms' median Bader charges, e": {"Y": 1.39, "Al": -0.69}}, "search": {"starts": 6, "of which ended in this form": 3, "next lowest ends, in r²SCAN": [{"eV higher, in the large cell": 0.15, "nearest atoms": {"Al": 2, "Y": 1}, "shortest distance, Å": 1.82}, {"eV higher, in the small cell": 1.51, "nearest atoms": {"Al": 3}, "shortest distance, Å": 1.9}]}}, {"defect": "O bound to a vacancy on the Al site", "the added resistivity in the dilute limit, in µΩ·cm per at.%, as a mean over directions": {"r²SCAN": 46.5, "PBEsol": 46.9, "RPBE": 46.2, "LAK": 47.2}, "the methods' range, as % of their mean": 2, "that resistivity from the small cell, in r²SCAN": {"relaxed": 46.5, "with the host's atoms left on their sites": 43.6}, "the relaxed defect, in r²SCAN": {"nearest atoms' distances from it, Å (and those of their sites in the perfect crystal)": ["1 Al at 1.80 (1.69)", "1 Y at 2.12 (1.93)"], "largest move of a host atom, Å": 0.27, "distance from the site's middle, Å": 1.75, "swelling of the crystal at a fixed number of sites, Å³, from the stress": 2.9, "Bader charge, e": -1.58, "host atoms' median Bader charges, e": {"Y": 1.39, "Al": -0.7}}, "search": {"starts": 6, "of which ended in this form": 4, "next lowest ends, in r²SCAN": [{"eV higher, in the small cell": 1.57, "nearest atoms": {"Al": 1, "Y": 2}, "shortest distance, Å": 1.83}]}}], "where it sits": {"about": "Each place's energy over the lowest one's, in eV, with any host atom that it replaces returned to the crystal. Vibrations are left out, and this doesn't say how much dissolves. The energies depend on the host's chemical potentials, and are given at the two outer bounds, where one of its own point defects costs nothing. A compound that forms a second phase first can stop an eV or more short of either. A functional is left out if those defects lack it, or if in it they would form by themselves. A place that is lowest at both bounds is lowest at any composition, and otherwise these don't settle it.", "at the bound that is rich in Al": {"between the sites": {"r²SCAN": 0.0, "PBEsol": 0.0, "RPBE": 0.0}, "bound to a vacancy on the Y site": {"r²SCAN": 0.19, "PBEsol": 0.49, "RPBE": 0.17}, "bound to a vacancy on the Al site": {"r²SCAN": 2.09, "PBEsol": 2.0, "RPBE": 1.8}}, "at the bound that is rich in Y": {"between the sites": {"r²SCAN": 0.0, "PBEsol": 0.0, "RPBE": 0.0}, "bound to a vacancy on the Y site": {"r²SCAN": 2.88, "PBEsol": 2.88, "RPBE": 2.5}, "bound to a vacancy on the Al site": {"r²SCAN": 0.74, "PBEsol": 0.8, "RPBE": 0.63}}, "halfway between those": {"between the sites": {"r²SCAN": 0.0, "PBEsol": 0.0, "RPBE": 0.0}, "bound to a vacancy on the Y site": {"r²SCAN": 1.54, "PBEsol": 1.68, "RPBE": 1.33}, "bound to a vacancy on the Al site": {"r²SCAN": 1.41, "PBEsol": 1.4, "RPBE": 1.22}}}, "series": ["The resistivity of O between the sites in conductors for wiring", "The resistivity of foreign atoms between the sites of Al2Y", "The resistivity of O in place of an atom in conductors for wiring", "The resistivity of foreign atoms on the Y site of Al2Y", "The resistivity of foreign atoms on the Al site of Al2Y"], "structures, in r²SCAN": {"crystal": {"primitive vectors, Å": [[0.0, 3.9274, 3.9274], [3.9274, 0.0, 3.9274], [3.9274, 3.9274, 0.0]], "atoms, Å": ["Y 5.8912 5.8912 5.8912", "Y 3.9274 3.9274 3.9274", "Al 2.9456 0.9819 2.9456", "Al 2.9456 2.9456 0.9819", "Al 0.9819 2.9456 2.9456", "Al 0.9819 0.9819 0.9819"], "supercell, in primitive vectors": [[-2, 2, -2], [2, -2, -2], [-2, -2, 2]]}, "O between the sites": {"place in the crystal, Å": [3.927, 3.927, 1.903], "nearest atoms, from there": ["O 0 0 0", "Al 1.083 1.083 -1.018", "Al -1.083 -1.083 -1.018", "Y 0 0 2.204", "Y 1.854 -1.854 0.07", "Y -1.854 1.854 0.07", "Al -0.981 0.981 -2.943", "Al 0.981 -0.981 -2.943", "Al 3.008 1.05 1.047", "Al 1.05 3.008 1.047", "Al -1.05 -3.008 1.047", "Al -3.008 -1.05 1.047", "Al -0.974 2.946 3.011", "Al -2.946 0.974 3.011", "Al 2.946 -0.974 3.011", "Al 0.974 -2.946 3.011", "Al 2.992 2.992 -0.915", "Al -2.992 -2.992 -0.915", "Y 0.006 3.923 -1.9", "Y -0.006 -3.923 -1.9", "Y -3.923 -0.006 -1.9", "Y 3.923 0.006 -1.9", "Y -1.971 -1.971 -3.892", "Y 1.971 1.971 -3.892", "Y -1.983 -1.983 4.001", "Y 1.983 1.983 4.001"]}, "O bound to a vacancy on the Y site": {"place in the crystal, Å": [5.891, 5.891, 5.891], "nearest atoms, from there": ["O 0 1.974 0", "Y -1.653 1.736 1.653", "Y 1.653 1.736 -1.653", "Y 1.842 -1.827 1.842", "Y -1.842 -1.827 -1.842", "Al 1.009 -2.988 -1.009", "Al -1.009 -2.988 1.009", "Al -3 -1.031 0.997", "Al 3 -1.031 -0.997", "Al -0.997 -1.031 3", "Al 0.997 -1.031 -3", "Al 1.085 3.006 1.085", "Al -1.085 3.006 -1.085", "Al -3.06 0.998 -1.088", "Al 3.06 0.998 1.088", "Al 1.088 0.998 3.06", "Al -1.088 0.998 -3.06", "Al -4.889 0.98 0.974", "Al 4.889 0.98 -0.974", "Al -0.974 0.98 4.889", "Al 0.974 0.98 -4.889", "Al 0.985 -4.89 0.985", "Al -0.985 -4.89 -0.985", "Al -4.913 -0.99 -0.993", "Al 4.913 -0.99 0.993", "Al 0.993 -0.99 4.913", "Al -0.993 -0.99 -4.913"]}, "O bound to a vacancy on the Al site": {"place in the crystal, Å": [2.946, 0.982, 2.946], "nearest atoms, from there": ["O 1.01 1.018 1.01", "Al -1.933 0.007 -1.933", "Al 0.015 -2.029 1.948", "Al 1.948 -2.029 0.015", "Al 2.011 -0.102 2.011", "Al -0.097 2.015 -2.03", "Al -2.03 2.015 -0.097", "Y 2.737 0.976 -0.814", "Y -0.814 0.976 2.737", "Y -0.989 -2.969 -0.989", "Y 0.976 -0.998 -2.986", "Y -2.986 -0.998 0.976", "Y 0.97 3.134 0.97", "Al -3.904 1.964 1.96", "Al 1.96 1.964 -3.904", "Al -1.964 -1.966 3.909", "Al 3.909 -1.966 -1.964", "Al -1.968 -1.967 -3.929", "Al -3.929 -1.967 -1.968", "Al -1.97 3.94 1.955", "Al 1.955 3.94 -1.97", "Al -1.975 -3.937 1.963", "Al 1.963 -3.937 -1.975", "Al 3.997 1.978 2.04", "Al 2.04 1.978 3.997", "Y 0.979 -0.97 4.887", "Y 4.887 -0.97 0.979"]}}, "run_times": ["r²SCAN relaxation of the perfect crystal in our DFT code (6 atoms): 11 s on 8 vCPUs (AMD EPYC).", "r²SCAN relaxations from several starts, without symmetry, in our DFT code, 3 runs (96 to 97 atoms): 3,040 to 3,913 s each on 16 vCPUs (Intel Xeon 6975P-C, Intel Xeon Platinum 8488C).", "r²SCAN search for lower electronic states in our DFT code, 3 runs (96 to 97 atoms): 600 to 1,627 s each on 16 vCPUs (AMD EPYC 9755, Intel Xeon, Intel Xeon 6975P-C).", "PBEsol stresses of the perfect crystal, for its volume, in our DFT code (6 atoms): 15 s on 8 vCPUs (AMD EPYC).", "PBEsol search for lower electronic states in our DFT code, 3 runs (96 to 97 atoms): 368 to 564 s each on 16 vCPUs (AMD EPYC, AMD EPYC 9755, Intel Xeon).", "RPBE stresses of the perfect crystal, for its volume, in our DFT code (6 atoms): 16 s on 8 vCPUs (AMD EPYC).", "RPBE search for lower electronic states in our DFT code, 3 runs (96 to 97 atoms): 321 to 559 s each on 16 vCPUs (Intel Xeon, Intel Xeon 6975P-C).", "r²SCAN relaxation in our DFT code, 4 runs (192 to 193 atoms): 562 to 682 s each on 16 vCPUs (AMD EPYC 9755, Intel Xeon, Intel Xeon 6975P-C).", "r²SCAN residual resistivity in our DFT code, 8 runs (96 to 193 atoms): 175 to 888 s each on 16 vCPUs (AMD EPYC, AMD EPYC 9755, Intel Xeon, Intel Xeon 6975P-C, Intel Xeon Platinum 8488C).", "PBEsol residual resistivity in our DFT code, 2 runs (192 to 193 atoms): 392 to 1,298 s each on 16 vCPUs (Intel Xeon).", "RPBE residual resistivity in our DFT code, in which at least one calculation stopped for want of memory, 2 runs: 387 to 457 s each on 16 vCPUs (AMD EPYC, Intel Xeon).", "RPBE residual resistivity in our DFT code, 2 runs (192 to 193 atoms): 20 to 25 s each on one H100.", "LAK stresses of the perfect crystal, for its volume, in our DFT code (6 atoms): 31 s on 8 vCPUs (Intel Xeon).", "LAK residual resistivity in our DFT code, in which at least one calculation stopped for want of memory, 2 runs: 533 to 818 s each on 16 vCPUs (Intel Xeon, Intel Xeon Platinum 8259CL).", "LAK residual resistivity in our DFT code, 2 runs (192 to 193 atoms): 24 to 28 s each on one H100.", "r²SCAN single point on the perfect supercell in our DFT code, 2 runs (96 to 192 atoms): 13 to 31 s each on 16 vCPUs (AMD EPYC).", "PBEsol single point on the perfect supercell in our DFT code (192 atoms): 25 s on 16 vCPUs (AMD EPYC).", "RPBE single point on the perfect supercell in our DFT code (192 atoms): 29 s on 16 vCPUs (AMD EPYC).", "r²SCAN stresses of the perfect crystal, for its volume, in our DFT code (6 atoms): 29 s on 8 vCPUs (Intel Xeon).", "RPBE residual resistivity in our DFT code (192 atoms): 505 s on 16 vCPUs (Intel Xeon).", "LAK residual resistivity in our DFT code (192 atoms): 709 s on 16 vCPUs (AMD EPYC 9755).", "PBEsol residual resistivity in our DFT code, in which at least one calculation stopped for want of memory: 626 s on 16 vCPUs (AMD EPYC 9755).", "PBEsol residual resistivity in our DFT code (192 atoms): 25 s on one H100."]}